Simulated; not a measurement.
{"formula": "Sr3In3Ga2", "space_group": "Cmcm", "property": "Bader charges", "method": {"name": "r²SCAN, with Bader's analysis of the density", "program": "our DFT code", "known_error": "In our tests on over 100 crystals, our DFT code's and VASP's mean charges of an element differed by 0.01 e in the median, and by about 0.3 e at most, in perchlorates, where our DFT code's match a calculation with all the electrons."}, "notes": ["Sites are numbered by element in the order of the structure's list, and are given only where an element's atoms differ by 0.05 e or more.", "A Bader charge is not an oxidation state: in a salt it's usually smaller, and in an alloy it also counts how the atoms share the space.", "Our own script averages the atoms' charges, and gives any maximum of the density on a bond between two like atoms of a non-metal or metalloid to those atoms.", "Electrons between the atoms, as in an electride, count as an atom's unless the density has a maximum there."], "values": {"mean_charges_e": {"Sr": 1.32, "In": -0.78, "Ga": -0.81}, "charges_of_unlike_sites_e": {"In1": -1.25, "In2": -0.54}, "mean_basin_volumes_Å3": {"Sr": 21.7, "In": 35.8, "Ga": 29.1}}, "structure": {"cell": {"a": 4.798, "b": 11.684, "c": 16.451}, "sites": [["Sr", "4c", 0, 0.134, 0.25], ["Sr", "8f", 0, 0.4148, 0.1086], ["In", "4c", 0, 0.8391, 0.25], ["In", "8f", 0, 0.1267, 0.0335], ["Ga", "8f", 0, 0.2887, 0.6027]], "relaxed_in": "r²SCAN", "starting_structure": "a calculated one from the Materials Project"}, "ground_state": {"method": "r²SCAN", "program": "our DFT code", "energy_above_hull_meV_per_atom": 28, "magnetic_order": "none"}, "run_times": {"this_property": ["Our DFT code, r²SCAN single point with Bader charges (16 atoms, 216 k-points): 22 s on 16 vCPUs (AMD EPYC)."]}}